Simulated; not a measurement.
{"material": "amorphous Sb₅₅Te₃₅Se₁₀", "family": "selector and phase-change alloys", "design": {"base": "Sb", "second": "Te", "second_percent": 35, "third": "Se", "third_percent": 10, "fourth": null, "fourth_percent": 0}, "nominal_atomic_percent": {"Sb": 55.0, "Se": 10.0, "Te": 35.0}, "method": "A learned potential (a NEP) cooled 6 melts of about 100 atoms (starting temperature 1200 K) at 0.7 to 6.3 K/ps, under 0.3 GPa, and another, PET-MAD, annealed them. r²SCAN+rVV10 then relaxed each glass's atoms and volume at 0 K. The melts were cooled under a load, which was chosen to bring six trial glasses near their measured densities. So fast a quench leaves more disorder than a real glass has, and the composition may really crystallise or unmix. The cells were relaxed in r²SCAN+rVV10 at one k-point, without spin, first by VASP and then more tightly by our DFT code, which moved a cell's atoms by up to 1.08 Å. The density, the neighbours, the spectrum and HSE06's levels are our DFT code's, of the cells as it left them. The moduli, the formation energy and any dielectric constant are VASP's, of the cells as VASP had left them. A cell counts as relaxed if no force is over 0.15 eV/Å. A learned potential proposes how the ions follow a strain or a field, and directions in which it slides are pinned. That can leave one cell's modulus a fifth too high. The moduli are Voigt's averages, an upper bound. Neighbours are counted within 0.4 Å of the sum of their covalent radii but not across four-membered rings, and their means are over the atoms. The mean bond length averages each kind of bond's median. The formation energy is from the elements' crystals and molecules, whose runs had their own cutoff and k-meshes, with no correction. The electrons' responses are plain r²SCAN's. The spectrum is our DFT code's, of independent electrons on a 2×2×2 mesh, with the empty bands raised by HSE06's shift. Tauc's line is fitted where α is 100,000 to 400,000 per cm. The index is at 1550 nm, from that spectrum alone. The index leaves out the defects' absorption, below the Tauc gap or under 0.25 eV in r²SCAN. A nearly gapless cell's index can be a fifth from the others'. In plain r²SCAN the mean gap of the cells is 0.46 eV at Γ, but 0.23 eV on the spectrum's mesh, so a gap at Γ can overstate a cell's band gap.", "check_against_measurements": {"summary": "Against measurements on chalcogenide films and glasses, this method's mean error, and its root-mean-square error in a change, were: density 3% low and 4% (32 cases, and 1 with no value); Young's modulus 14% low and 20% (32 cases); index 7% high and 11% (18 cases); dielectric constant κ 4% high and 24% (8 cases, and 2 with no value); Tauc gap 22% low and 29% (27 cases). Over amorphous materials of all sorts, they were 1% high and 2% for 50 bond lengths, and 1% high and 13% for 53 coordination numbers. Between like materials the Tauc gap did no better than predicting no change. There were too few cases to judge dielectric constant κ. No formation energy or thermal conductivity was compared. The check didn't have our DFT code's relaxation, spectra and levels, so the errors with those are untested.", "properties": {"density": {"bar": "met", "least_change_taken_as_resolved": "10%"}, "Young's modulus": {"bar": "missed, with an error in a change of 20%, against a bar of 13% and 44% for predicting no change", "least_change_taken_as_resolved": "22%"}, "refractive index": {"bar": "missed, with an error in a change of 11%, against a bar of 3.5% and 22% for predicting no change", "least_change_taken_as_resolved": "13%"}, "mean bond length": {"bar": "missed, with an error in a change of 2.7% among films, against a bar of 2% and 22% for predicting no change", "least_change_taken_as_resolved": "4%"}, "mean coordination number": {"bar": "missed, with an error in a change of 13% (15% among films), against a bar of 10% and 69% for predicting no change", "least_change_taken_as_resolved": "17%"}}, "failed": {"Tauc gap, between like materials": "an error in a change of 29%, against a bar of 9% and 24% for predicting no change"}}, "caution": "Some of these results are doubtful; see the notes after them.", "density_g_per_cm3": {"mean": 5.887, "standard_error": 0.015, "cells": 5}, "youngs_modulus_gpa": null, "refractive_index": {"mean": 5.013, "standard_error": 0.147, "cells": 5}, "tauc_gap_ev": {"mean": 0.545, "standard_error": 0.052, "cells": 5}, "mean_coordination": {"mean": 2.701, "standard_error": 0.024, "cells": 5}, "mean_bond_length_angstrom": {"mean": 2.858, "standard_error": 0.003, "cells": 5}, "formation_energy_ev_per_atom": {"mean": 0.008, "standard_error": 0.001, "cells": 5}, "reuss_lower_bound_on_youngs_modulus_gpa": null, "neighbours": {"Sb": {"Sb": {"number": 1.471, "median_distance_angstrom": 2.919}, "Se": {"number": 0.359, "median_distance_angstrom": 2.642}, "Te": {"number": 1.344, "median_distance_angstrom": 2.883}}, "Se": {"Sb": {"number": 1.98, "median_distance_angstrom": 2.642}, "Te": {"number": 0.04, "median_distance_angstrom": 2.831}}, "Te": {"Sb": {"number": 2.108, "median_distance_angstrom": 2.883}, "Te": {"number": 0.034, "median_distance_angstrom": 2.784}}}, "spectrum": {"note": "Near and below the gap it includes the defect states that so fast a quench leaves. There one cell's transition can dominate, and so coarse a mesh can exaggerate it. Points that those lowest transitions dominate are left out.", "photon_energy_ev": [1.0, 1.5, 2.0, 2.5, 3.0, 3.5], "epsilon_2": [9.823, 18.446, 22.782, 23.317, 20.754, 16.993]}, "each_cells_hse06_gap_between_levels_at_gamma_ev": [0.37, 0.784, 0.623, 0.747, 0.663], "hse06_shift_of_the_spectrum_ev": 0.237, "each_cells_refractive_index": [4.877, 5.315, 5.346, 4.599, 4.961], "notes_on_the_results": {"why_null": "Values of youngs_modulus_gpa and reuss_lower_bound_on_youngs_modulus_gpa that aren't known to be sound are left out.", "remarks": ["4 of the 6 melts showed Bragg peaks at first, and ended amorphous only when cooled again, faster.", "1 of the 6 melts ended with crystallites or stacked layers, and is left out.", "Cell 2 gave no response to a field. As VASP had left it, its gap in r²SCAN is under 0.25 eV, which is too narrow for a finite field.", "Cell 4 gave no response to a field. The electrons didn't reach self-consistency.", "HSE06's highest filled and lowest empty levels at Γ may be a defect's.", "HSE06's shift is how much further apart it puts the six levels on each side of the gap, on average, than r²SCAN does.", "Tauc's line is fitted to the cells' mean r²SCAN spectrum of independent electrons, raised by HSE06's shift, where α is 100,000 to 400,000 cm⁻¹.", "The cells that have a spectrum have a mean density of 5.887 g/cm³.", "These cells' mean spectrum absorbs at the index's wavelength (α is about 50,000 cm⁻¹), so that figure is the real part."]}, "run_times": ["melt and quench on a learned NEP in LAMMPS, and an anneal on PET-MAD-S 1.6, 6 runs (98 to 102 atoms): 663 to 959 s each on 4 vCPUs (Intel Xeon).", "r²SCAN+rVV10 relaxation in our DFT code, 5 runs (98 to 102 atoms): 95 to 278 s each on 8 vCPUs (AMD EPYC, Intel Xeon).", "r²SCAN optical spectrum and HSE06 levels in our DFT code, 5 runs (98 to 102 atoms): 134 to 186 s each on 16 vCPUs (AMD EPYC)."]}